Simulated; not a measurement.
{"formula": "Y3Ir2Ag", "space_group": "P4/mmm", "property": "electric field gradients and quadrupole couplings", "method": {"name": "r²SCAN", "program": "our DFT code", "known_error": "In our tests on 74 crystals, none a known magnet or with a U, 83 quadrupole couplings lay typically 10% from the measured ones, but small ones can be far off, and in four salts with nearly degenerate d orbitals Fe's Mössbauer splittings were mostly 1.6 to 3 times too large."}, "notes": ["The gradients are for atoms at rest. Vzz is the tensor's principal value of largest size. A coupling is the size of eQVzz/h, for the isotope's tabulated quadrupole moment Q (Stone, IAEA, INDC(NDS)-0833, 2021). A site's number counts its element's sites in the structure's order. The gradients are calculated with harder PAW data than usual, which can change the gradients at elements other than Ir by about a tenth.", "Spin–orbit coupling is left out, which can move the gradients at and beside Ir. In our tests it moved some heavy elements' by next to nothing, and Bi's in Bi₂Se₃ by over half.", "The gradient at Ir is less sure than the known error says. In our repeats of gradients over 0.3 × 10²¹ V/m² that passed our other checks, our DFT code's and VASP's sizes differed by over a quarter at 17 of 48 sites of Ni and 12 of 44 of Ir, against 4% of all others.", "The gradients are those of the magnetic state, whose order, uneven filling of the orbitals or slight distortion can give a site a gradient or an asymmetry that the structure's symmetry forbids. Where it makes a site's atoms differ, the largest is given. An NQR line leaves out the hyperfine field of that order, which would split it."], "caution": "Some of these results are doubtful; see the notes after them.", "values": {"sites": {"Y1": {"Vzz_1e21_V_per_m2": -0.8, "asymmetry": 0.0}, "Y2": {"Vzz_1e21_V_per_m2": -1.06, "asymmetry": 0.0}, "Ag": {"Vzz_1e21_V_per_m2": 2.34, "asymmetry": 0.0}}}, "structure": {"cell": {"a": 3.424, "c": 10.873}, "sites": [["Y", "1a", 0, 0, 0], ["Y", "2g", 0, 0, 0.3138], ["Ir", "2h", 0.5, 0.5, 0.1615], ["Ag", "1d", 0.5, 0.5, 0.5]], "relaxed_in": "r²SCAN", "starting_structure": "a calculated one from the Alexandria database"}, "ground_state": {"method": "r²SCAN", "program": "our DFT code", "energy_above_hull_meV_per_atom": 12, "magnetic_order": "antiferromagnetic", "kind_of_order_is_decided_in_this_method": false}, "notes_on_the_results": {"notes": ["At Ir, a coarser mesh of k-points changes the gradient by 14%.", "By Löwdin's projections, Ir's d orbitals hold 8.14 electrons, and dxy + dx²−y² − (dxz + dyz)/2 − dz² is −0.04, with z along the axis of Vzz. These counts move charge from anions to cations, so they compare only between sites with like neighbours, and to about 0.03 electron. A positive imbalance makes Vzz more positive, but uneven p orbitals, which aren't counted, often outweigh it.", "At Y1, Y2 and Ag, a coarser mesh of k-points may change the gradient by up to a quarter, or by 0.04 × 10²¹ V/m² where it is small.", "The remaining notes are on the crystal's structure and ground state.", "The magnetic order is undecided, since the lowest states are too close to rank with confidence. DFT often gives a metal weak moments that the real one lacks, so this one's may not be real."]}, "run_times": {"this_property": ["Our DFT code, r²SCAN single point with electric field gradients, 2 runs (6 atoms, spin-polarised, 800 eV cutoff): 3.1 min (1,352 k-points) and 6.5 min (3,240 k-points) on 16 vCPUs (AMD EPYC).", "Our DFT code, r²SCAN single point (6 atoms, 726 k-points, spin-polarised): 1.8 min on 4 vCPUs (AMD EPYC).", "Together these used 2.7 vCPU-hours."]}}